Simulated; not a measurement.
{"formula": "Mg2Al2S5", "space_group": "P-3m1", "property": "effective masses", "method": {"name": "r²SCAN+rVV10 without spin–orbit coupling or phonons, as the bare bands' conductivity masses, averaged over each edge's carriers at 300 K", "program": "The DFT code and BoltzTraP2 26.3.1", "known_error": "In our tests against HSE06 with spin–orbit coupling, r²SCAN's mean masses were 8% off for the electrons of 12 semiconductors and 13% off for the holes of nine, which were mostly too light."}, "notes": ["A carrier's mass is the harmonic mean over directions.", "The distance to the next band is the least at one k-point, among the states within 0.1 eV of the edge.", "Values are capped at 50 mₑ. A heavier mass is only rough, and the interpolation's noise can make it far too light.", "The remaining notes are on the crystal's structure and ground state.", "The gap in r²SCAN+rVV10 is typically 20 to 30% too narrow, by our tests."], "values": {"electron_mass_mₑ": 0.47, "electron_masses_by_direction_mₑ": {"in the ab plane": 0.35, "along c": 1.6}, "electron_density_of_states_mass_mₑ": 1.4, "effective_density_of_conduction_states_at_300_K_per_cm3": 4.3e+19, "conduction_bottom_at": "L", "distance_to_the_next_conduction_band_eV": 0.02, "hole_mass_mₑ": 2.0, "hole_masses_by_direction_mₑ": {"in the ab plane": 1.4, "along c": "over 50"}, "hole_density_of_states_mass_mₑ": 4.2, "effective_density_of_valence_states_at_300_K_per_cm3": 2.2e+20, "valence_top_at": "Γ", "distance_to_the_next_valence_band_eV": 0.0}, "structure": {"cell": {"a": 3.683, "c": 15.205}, "sites": [["Mg", "2d", "1/3", "2/3", 0.0992], ["Al", "2d", "1/3", "2/3", 0.6692], ["S", "1a", 0, 0, 0], ["S", "2d", "1/3", "2/3", 0.3934], ["S", "2d", "1/3", "2/3", 0.811]], "relaxed_in": "r²SCAN+rVV10", "starting_structure": "a calculated one, made by putting other elements into a structure from the Materials Project or the Crystallography Open Database and relaxing it with the learned potential PET-OMat"}, "ground_state": {"method": "r²SCAN+rVV10", "program": "dft", "energy_above_hull_meV_per_atom": 29, "magnetic_order": "none"}, "notes_on_the_results": {"notes": ["Holes, whose edge lies at Γ: 1.35 mₑ in the ab plane and 1900 along c, with a harmonic mean of 2.03. Their density-of-states mass, with all bands and valleys, is 4.22 mₑ. Two bands meet at the edge."]}, "run_times": {"this_property": ["r²SCAN+rVV10 single point with band energies, 2 runs (9 atoms, 72 k-points): 6 s (bands at 43 k-points) and 12 s (bands at 42 k-points) on 4 vCPUs (AMD EPYC).", "r²SCAN+rVV10 single point with band energies, 4 runs (9 atoms, 72 k-points): from 7 s (bands at 163 k-points) to 8 s (bands at 320 k-points) on 16 vCPUs (AMD EPYC), summing to 29 s.", "BoltzTraP2, band interpolation and Boltzmann transport (9 atoms, 6 bands, 455 irreducible k-points): 32 s on 4 vCPUs (Intel Xeon).", "Together these used 11 vCPU-minutes."]}}